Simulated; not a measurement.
{"step": "CH3CH(CH3)NCHCNC(CH2)CH2* + O* → CH3CH(CH2)NCHCNC(CH2)CH2* + OH*", "face": "Ni(111)", "about": "Part of a network of reactions for the thermal atomic layer deposition of Ni on itself. The slab was cut from the crystal at rev-vdW-DF2's lattice (a = 3.497 Å), and is 6.1 Å thick, with its lowest 50% of atoms held. It's a magnet in rev-vdW-DF2, with up to 0.7 μB on an atom, and the learned potentials that proposed its structures take no spin. In rev-vdW-DF2's tests of this slab with Cl, CO and an adatom, a finer k-mesh than the energies' moved an energy of adsorption by up to 0.01 eV (0.8%), a wider cell (where the site was the same) by 0.007 eV (0.4%), and more held layers by 0.01 eV (0.6%), where the percentages are of those energies' mean size. r²SCAN+rVV10 makes the clean slab a stronger magnet than rev-vdW-DF2 does (0.81 μB an atom against 0.65), and can stand apart on it: counted from CH₄ and H₂, it puts a C atom 0.48 eV higher, against at most 0.13 on the pure metals without spin.", "method": "Plane-wave PAW DFT in our DFT code. rev-vdW-DF2 made the structures and vibrations, from starts that learned potentials proposed, and r²SCAN+rVV10, optB88-vdW and RPBE are single points on those structures. optB88-vdW is close kin to rev-vdW-DF2, so their agreement shows little, and RPBE has no dispersion, so it binds large fragments too weakly. A star marks what is adsorbed. Each fragment is alone in its cell on a clean face, where a film that grows is crowded and rough. Energies are electronic, with no zero-point energy unless they say so. The slab is Ni100, with its lowest 50 atoms held, in a cell of 1.32 nm² by 25 Å, with a dipole correction. Its k-mesh is 2×2 shifted for structures and 2×2 shifted for energies, which are extrapolated from a Gaussian smearing of 0.2 eV. Each energy had a search for lower electronic states. rev-vdW-DF2's also tested for a magnet, and the other methods have spin only where it found one. Wavenumbers are with the slab held still, so by the reduced mass the stretch of a bond to one of its atoms is too low, by up to about half where that atom is much the lighter. Reactants and products are each at their lowest found, and apart, from runs that aren't among those timed here. Atoms count as bonded within 1.22 times the sum of their covalent radii plus 0.1 Å, and hollows of different stacking aren't told apart.", "search": "The learned potential PET-MAD began 18 scans and 40 guesses with the bonds half made, and refined the lowest, which it also tried at 24 other places. Another learned potential climbed from 32 copies of the lowest tops. DFT tried 2 of the lowest paths, and a lower one may exist. Moves between sites and conformers are taken to be faster than the step. One calculator jumped between all these structures, which is the likely cause of any warning on its trajectory's energy.", "known_errors": ["Against 15 barriers of small molecules on Ru, Rh, Ir and NiAl, derived from measurements (three are those of functionals that match molecular beams, one of them RPBE), the mean absolute error was 0.41 eV (46% of the mean size) in rev-vdW-DF2, 0.50 (55%) in r²SCAN+rVV10, 0.35 (39%) in optB88-vdW and 0.16 (18%) in RPBE. On average rev-vdW-DF2 put the 7 from the gas 0.56 eV (77%) too low, the 5 splittings on the surface 0.29 eV (31%) too low and the 3 recombinations 0.28 eV (22%) too high. In rev-vdW-DF2, 29 differences between them of over 0.2 eV (0.87 on average) were 58% off, and 86% had the right sign. So rev-vdW-DF2 missed our pass mark (0.2 eV and 25%, with differences under 50% off and 85% right in sign). RPBE met it. Trends between faces are barely tested. No measured case had a halogen, a precursor or a large ligand, or was on Mo or a silicide.", "A random 162 steps were searched again on PET-MAD alone, about three times as hard and from another seed. In rev-vdW-DF2 its top was over 0.1 eV lower (about 14% of a typical barrier) in 24, and that much higher in 11. Only 10 of the lower ones were converged saddles that lead to the products, and those were at most 0.5 eV lower.", "As a test of the program alone, VASP made r²SCAN+rVV10 single points on the same structures for 1099 steps of smaller fragments without spin. Its barriers differed from our DFT code's by a mean 0.004 eV (0.6% of their mean size), and by at most 0.03."], "outcome": "The top is a saddle that was converged on DFT's forces, with a negative curvature along its mode. DFT relaxations from its two sides gave the structures before and after it. Those could stop at 0.05 eV/Å, so either may be a shelf and no true minimum.", "top_above_the_reactants_eV": {"rev-vdW-DF2": 1.46, "r²SCAN+rVV10": 1.27, "optB88-vdW": 1.55, "RPBE": 1.78, "range": "0.51 eV, 34% of their mean size (0.28 eV without RPBE)"}, "reaction_energy_eV": {"rev-vdW-DF2": 0.37, "r²SCAN+rVV10": 0.05, "optB88-vdW": 0.45, "RPBE": 0.71, "range": "0.66 eV, 167% of their mean size (0.40 eV without RPBE)", "signs": "agree"}, "rates": {"about": "By transition-state theory, at kT/h over the highest in free energy of the top and the two sides, with no tunnelling, diffusion or count of equivalent paths. Where two fragments meet, a constant is per site, and is to be multiplied by both coverages. The adsorbate's atoms vibrate harmonically on a rigid slab, with imaginary modes and those under 50 cm⁻¹ raised to that, which understates the entropy of what is loosely bound.", "°C": [200, 300, 400], "forward": {"rev-vdW-DF2_zero_point_change_to_the_top_eV": -0.2, "rev-vdW-DF2_prefactor_over_the_top_at_300_°C_per_s": "1.7e+12", "log10_rate_constant_per_s": {"rev-vdW-DF2": [-1.2, 1.2, 2.8], "r²SCAN+rVV10": [0.8, 2.8, 4.3], "optB88-vdW": [-2.1, 0.4, 2.2], "RPBE": [-4.6, -1.6, 0.5], "range": [5.4, 4.4, 3.8], "range_without_RPBE": [2.9, 2.4, 2.1]}}, "backward": {"rev-vdW-DF2_zero_point_change_to_the_top_eV": -0.13, "rev-vdW-DF2_prefactor_over_the_top_at_300_°C_per_s": "4.0e+12", "log10_rate_constant_per_s": {"rev-vdW-DF2": [2.3, 4.1, 5.4], "r²SCAN+rVV10": [1.0, 3.0, 4.5], "optB88-vdW": [2.3, 4.1, 5.4], "RPBE": [2.6, 4.3, 5.6], "range": [1.6, 1.3, 1.1], "range_without_RPBE": [1.3, 1.1, 0.9]}}}, "in_rev-vdW-DF2": {"apart": {"CH3CH(CH3)NCHCNC(CH2)CH2*": "C to 1 Ni (×4); N to 1 Ni; C to 3 Ni; N to 2 Ni", "O*": "O to 3 Ni", "CH3CH(CH2)NCHCNC(CH2)CH2*": "C to 1 Ni (×4); N to 1 Ni; C to 3 Ni; N to 2 Ni; C to 2 Ni", "OH*": "O to 3 Ni"}, "along_the_path": {"before": {"eV_against_the_top_on_the_structures_mesh": -1.42, "parting_C15–H17_Å": 1.11, "forming_H17–O23_Å": 2.7, "bonded": "C to 1 Ni (×4); N to 1 Ni; C to 3 Ni; N to 2 Ni; O to 3 Ni"}, "top": {"eV_against_the_top_on_the_structures_mesh": 0.0, "parting_C15–H17_Å": 1.52, "forming_H17–O23_Å": 1.24, "bonded": "C to 1 Ni (×5); N to 1 Ni; C to 3 Ni; N to 2 Ni; O to 3 Ni"}, "after": {"eV_against_the_top_on_the_structures_mesh": -0.98, "parting_C15–H17_Å": 3.96, "forming_H17–O23_Å": 0.97, "bonded": "C to 1 Ni (×4); N to 1 Ni; C to 3 Ni; N to 2 Ni; C to 2 Ni; O to 3 Ni"}}, "at_the_top": {"bonds_to_the_slab_Å": {"C1–Ni(s)": [2.0], "C4–Ni(s)": [2.28], "C5–Ni(s)": [1.99], "N8–Ni(s)": [1.97], "C9–Ni(s)": [1.9, 2.05, 2.32], "C10–Ni(s)": [2.04], "N12–Ni(s)": [1.91, 2.01], "C15–Ni(s)": [2.12], "O23–Ni(s)": [1.9, 1.9, 2.06]}, "own_bonds_Å": {"C1–C4": 1.44, "C4–C5": 1.46, "C4–N8": 1.39, "N8–C9": 1.39, "C9–C10": 1.44, "C10–N12": 1.41, "N12–C13": 1.49, "C13–C15": 1.52, "C13–C19": 1.53, "H17–O23": 1.24}, "bader_charge_e": -1.78, "bader_charges_e": {"C1": -0.14, "C4": 0.35, "C5": -0.13, "N8": -1.04, "C9": 0.15, "C10": 0.27, "N12": -0.98, "C13": 0.33, "C15": -0.31, "C19": 0.02, "O23": -0.99}, "work_function_eV": {"clean": 5.34, "with_it": 4.51}, "d_band_centre_of_the_bonded_atoms_when_clean_eV": -1.46, "moment_of_the_cell_μB": {"clean": 64.57, "with_it": 61.67}, "largest_move_of_a_slab_atom_Å": 0.2, "wavenumbers_cm-1": "1554i 87 95 124 141 175 203 225 234 318 324 328 343 356 363 379 404 413 427 438 451 498 521 534 553 574 614 664 711 809 831 846 881 890 923 927 940 968 979 1016 1072 1091 1109 1120 1133 1178 1228 1255 1263 1280 1281 1315 1350 1403 1404 1413 1430 1438 2845 2863 2922 2934 2978 2978 3003 3004 3016 3055 3078", "structure_Å": "C1 0.00 0.00 2.08; H2 -0.93 -0.38 2.51; H3 0.89 -0.56 2.39; C4 0.12 1.44 2.00; C5 -1.06 2.29 2.09; H6 -0.85 3.30 2.46; H7 -1.93 1.82 2.56; N8 1.34 2.09 1.92; C9 2.49 1.45 1.46; C10 3.77 1.92 1.92; H11 3.82 2.64 2.76; N12 4.97 1.25 1.58; C13 5.79 0.76 2.72; H14 5.90 1.61 3.42; C15 7.16 0.30 2.24; H16 7.85 1.17 2.14; H17 7.17 -1.08 1.63; H18 7.65 -0.31 3.03; C19 5.03 -0.36 3.43; H20 4.90 -1.23 2.76; H21 5.59 -0.68 4.32; H22 4.03 -0.02 3.75; O23 7.19 -2.28 1.30; Ni(s) -0.21 0.23 0.10; Ni(s) -1.47 2.44 0.15; Ni(s) 1.01 2.51 0.02; Ni(s) 2.30 0.23 0.02; Ni(s) 3.44 2.53 -0.01; Ni(s) 4.74 0.20 0.00; Ni(s) 5.88 2.36 0.18; Ni(s) 7.26 0.26 0.13; Ni(s) 7.19 -3.97 0.12; Ni(s) 5.88 -1.90 -0.02; Ni(s) 8.52 -1.88 0.00"}}, "notes": ["Whatever has over nine atoms other than H is in a wider cell than the rest. Each energy is taken against its own cell's clean slab."], "doubts": ["Some of these results are doubtful; see the notes after them."], "notes_on_the_results": {"doubts": ["CH3CH(CH3)NCHCNC(CH2)CH2* changes the cell's moment by -3.0 μB in rev-vdW-DF2, but by -0.7 in r²SCAN+rVV10, so their magnetic states may differ.", "CH3CH(CH2)NCHCNC(CH2)CH2* changes the cell's moment by -3.2 μB in rev-vdW-DF2, but by -1.1 in r²SCAN+rVV10, so their magnetic states may differ.", "The top changes the cell's moment by -2.9 μB in rev-vdW-DF2, but by -0.3 in r²SCAN+rVV10, so their magnetic states may differ."]}, "run_times": ["a search for a fragment's poses with the learned potential PET-MAD (122 atoms): 2,271 s on 16 vCPUs (Intel Xeon).", "a search for a step's saddles with the learned potential PET-MAD (123 atoms): 2,576 s on 16 vCPUs (Intel Xeon).", "rev-vdW-DF2 search for a saddle and its ends in our DFT code, with the learned potential PET-MAD choosing the steps (123 atoms): 3,165 s on 16 vCPUs (AMD EPYC).", "rev-vdW-DF2 relaxation of a slab in our DFT code (100 atoms): 535 s on 16 vCPUs (Intel Xeon).", "rev-vdW-DF2 single point on a slab in our DFT code, with a search for lower electronic states, 3 runs (100 to 123 atoms): 339 to 577 s each on 16 vCPUs (AMD EPYC, Intel Xeon).", "r²SCAN+rVV10 single point on a slab in our DFT code, with a search for lower electronic states, 2 runs (100 to 123 atoms): 732 to 2,386 s each on 16 vCPUs (Intel Xeon).", "optB88-vdW single point on a slab in our DFT code, with a search for lower electronic states, 2 runs (100 to 123 atoms): 526 to 891 s each on 16 vCPUs (Intel Xeon).", "RPBE single point on a slab in our DFT code, with a search for lower electronic states, 2 runs (100 to 123 atoms): 389 to 485 s each on 16 vCPUs (Intel Xeon).", "searches for saddles and their ends with a learned potential, and not DFT (123 atoms): 20 s on one shared H100.", "rev-vdW-DF2 force constants of an adsorbate by finite differences in our DFT code, 4 runs (123 atoms): 1,947 to 2,477 s each on 16 vCPUs (AMD EPYC, Intel Xeon)."]}